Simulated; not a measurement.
{"property": "core-level binding energies and their shifts (XPS)", "surface": "β-Si₃N₄(0001) with 6.0 OH and 6.0 NH per nm²", "species": "The face's own top atoms, with nothing added.", "structure_from": "r²SCAN+rVV10 in our DFT code relaxed it.", "series": ["Core levels of β-Si₃N₄(0001), changing how the surface is ended"], "slab": "The slab was cut from the bulk crystal, with five atomic planes. Its lowest layers are held at the bulk's places, and their cut bonds are capped with H. Its top was annealed with the learned potential PET-MAD-S 1.6, and r²SCAN+rVV10 then chose among several forms. Here its cell has 45 Si, 60 N, 36 H and 9 O in all, on 1.50 nm². The crystal's own narrow channels run straight through the slab, to its held back. Its lowest empty level lies at its back. The clean face is metastable, as a rearranged form of a slab of 150 atoms lies about 5.2 eV lower in r²SCAN+rVV10.", "definition": "A binding energy is the energy that takes one electron out of that atom's core shell, with the other electrons relaxed and the nuclei held, as in the main line of an X-ray photoelectron spectrum (XPS). It counts from the clean face's vacuum level, with the substrate's own lines held where they are on the clean face, as spectra are aligned in practice. A measured spectrum counts from the sample's Fermi level, and so lies several eV lower, so it's the distances between the lines here, the substrate's included, that compare with one. A shift is this line less the other, so that a positive one is a higher binding energy. Its initial-state part is the change in the depth of the shell's Kohn–Sham level without a hole, and its final-state part is the rest, which is negative where the hole is better screened. Satellites, multiplets and vibrations are left out.", "method": "Plane-wave PAW DFT in VASP 6.6.1, in r²SCAN, HSE06 and PBEsol, all on that one structure, with a cutoff of 450 eV, real-space projectors, Gaussian smearing of 0.05 eV, the Γ point, and the Coulomb kernel cut off across the vacuum. The PAW files are Si_GW, N_GW, H and O. Each energy is the difference of two self-consistent total energies, with and without the hole (ΔSCF). The hole is spherical and has no spin, and the rest of the core is frozen. The runs have no spin. The electron leaves the slab. Our own classical correction turns the thin slab, with a hole in every cell, into a thick solid with one hole. It treats the hole as a charge in a layered dielectric (after Komsa and Pasquarello, Phys. Rev. Lett. 110, 095505, 2013), whose permittivity is the slab's own answer to a field in r²SCAN. With a hole the bands' fillings are held, with few or no empty bands, so VASP's warnings of too few bands and of their order are expected. The energy is minimised until a step gains under 3 meV, or for at most 16 steps (twice, if those still gain over 30), in PBEsol from the ground state's orbitals, and then in each other functional from the last one's. That aims at the state which grows out of the ground state, though where the hole pulls an empty level down, electrons can drift into it. Charges are Bader's, from critic2, and count the hole's own. They're only a rough guide to a shift, since a hole makes its atom's basin swell, and the border between two atoms of one element moves easily. A bond here is a distance within about 0.4 Å of the sum of two covalent radii.", "scale": "The calculation gives only differences, so each functional is made to match one measured line of each element, which no shift depends on: O 1s at 539.9 eV in H2O gas (as given by Ozaki et al., 2016); Si 2p3/2 at 107.1 eV in SiH4 gas (our estimate from the 107.3 eV that Ozaki et al., 2016 give for Si 2p, which we take for the doublet's centre); N 1s at 405.52 eV in NH3 gas (as given by Jana and Herbert, 2023).", "known_errors": "Our lab check was on OH, water and small molecules on oxides, half of them on TiO₂. r²SCAN missed 14 measured shifts between two lines of one element in one sample by 0.30 eV on average, or 11% of their mean size (HSE06 by 0.31 eV and PBEsol by 0.29 eV), and by 1.1 at most, and had the right sign in 14 of the 14 of 0.2 eV or more. It missed 4 distances between lines of unlike elements by 0.34 eV on average, or 0.16% (HSE06 by 0.26 eV and PBEsol by 0.53 eV), and by 0.5 at most. That met our own marks. It had no case like this one, with such a species on this sort of substrate, so these values' errors may be larger. On the molecules by which we chose the PAW files, r²SCAN's shifts differed on average from those of all-electron PySCF, whose whole core relaxes, by 0.03 eV for O (2%; 8 molecules; 0.05 eV in the final-state part alone), 0.18 eV for Si (7%; 6 molecules; 0.11 eV in the final-state part alone) and 0.04 eV for N (1%; 8 molecules; 0.02 eV in the final-state part alone). In tests on a few insulators and semiconductors, a line moved by 0.03 eV on average and 0.16 at most with the holes twice as far apart, at the same coverage (21 holes, in PBEsol); by 0.03 eV on average and 0.10 at most with a thicker slab (9 holes, in PBEsol); by 0.01 eV on average and 0.08 at most with a finer k-mesh (15 holes, in PBEsol); by 0.03 eV on average and 0.13 at most with a cutoff of 600 eV and exact projectors (9 holes, in r²SCAN). Between our thin slabs of one compound, the distance of the substrate's own lines from each other varies by up to about 0.4 eV (0.7 in SrTiO₃). A line also depends on its structure: bonds 0.02 Å shorter moved one molecule's Hf 4f by 0.22 eV.", "substrate": {"about": "Its own lines are of a hole on one atom near the clean slab's middle, which is only 4 Å under its outermost atoms, moved by their initial-state shifts to the mean of that element's atoms there.", "binding_energy_eV": {"Si 2p3/2": {"r²SCAN": 107.09, "HSE06": 107.14, "PBEsol": 106.93}, "N 1s": {"r²SCAN": 402.82, "HSE06": 402.9, "PBEsol": 402.92}}, "standard_deviation_of_those_atoms'_levels_in_r²SCAN_eV": {"Si": 0.03, "N": 0.1}, "electronic_permittivity_in_the_slab's_middle_in_r²SCAN": 4.0}, "lines": [{"line": "O 1s", "atom": "O1", "which_is": "O bonded to H and Si", "atoms_like_it_with_itself": 9, "bond_lengths_ang": {"H": [0.97], "Si": [1.63]}, "hydrogen_bonds": ["accepted from N, 2.20 Å from the H", "donated to N, 2.00 Å from the H"], "height_over_the_clean_face's_outermost_heavy_atom_ang": 0.0, "binding_energy_eV": {"r²SCAN": 537.84, "HSE06": 537.83, "PBEsol": 537.8}, "in_r²SCAN": {"bader_charge_without_and_with_the_hole_e": [-1.48, -0.88], "correction_for_the_hole's_images_already_included_eV": 1.99}}, {"line": "Si 2p3/2", "atom": "Si2", "which_is": "Si bonded to O and 3 N", "atoms_like_it_with_itself": 9, "bond_lengths_ang": {"O": [1.63], "N": [1.72, 1.72, 1.74]}, "height_over_the_clean_face's_outermost_heavy_atom_ang": -1.3, "binding_energy_eV": {"r²SCAN": 107.32, "HSE06": 107.36, "PBEsol": 107.16}, "shifts": [{"from": "the substrate's own line", "eV": {"r²SCAN": 0.23, "HSE06": 0.22, "PBEsol": 0.23}, "initial-state_part_in_r²SCAN_eV": -0.14, "final-state_part_in_r²SCAN_eV": 0.37}], "in_r²SCAN": {"bader_charge_without_and_with_the_hole_e": [3.12, 3.17], "correction_for_the_hole's_images_already_included_eV": 1.88}}, {"line": "N 1s", "atom": "N3", "which_is": "N bonded to H and 2 Si", "atoms_like_it_with_itself": 9, "bond_lengths_ang": {"H": [1.02], "Si": [1.72, 1.72]}, "hydrogen_bonds": ["donated to O, 2.20 Å from the H", "accepted from O, 2.01 Å from the H"], "height_over_the_clean_face's_outermost_heavy_atom_ang": -1.4, "binding_energy_eV": {"r²SCAN": 403.61, "HSE06": 403.66, "PBEsol": 403.66}, "shifts": [{"from": "the substrate's own line", "eV": {"r²SCAN": 0.78, "HSE06": 0.76, "PBEsol": 0.74}, "initial-state_part_in_r²SCAN_eV": 0.27, "final-state_part_in_r²SCAN_eV": 0.51}], "in_r²SCAN": {"bader_charge_without_and_with_the_hole_e": [-1.98, -1.58], "correction_for_the_hole's_images_already_included_eV": 1.87}}, {"line": "Si 2p3/2", "atom": "Si4", "which_is": "Si bonded to 4 N", "atoms_like_it_with_itself": 9, "bond_lengths_ang": {"N": [1.72, 1.73, 1.73, 1.74]}, "height_over_the_clean_face's_outermost_heavy_atom_ang": -2.8, "binding_energy_eV": {"r²SCAN": 107.23, "HSE06": 107.29, "PBEsol": 107.08}, "why_no_shift": "In this thin slab it's one of the atoms that set the substrate's own line.", "in_r²SCAN": {"bader_charge_without_and_with_the_hole_e": [3.09, 3.07], "correction_for_the_hole's_images_already_included_eV": 1.8}}, {"line": "N 1s", "atom": "N5", "which_is": "N bonded to 3 Si", "atoms_like_it_with_itself": 3, "bond_lengths_ang": {"Si": [1.72, 1.72, 1.72]}, "height_over_the_clean_face's_outermost_heavy_atom_ang": -1.2, "binding_energy_eV": {"r²SCAN": 402.98, "HSE06": 403.03, "PBEsol": 403.1}, "shifts": [{"from": "the substrate's own line", "eV": {"r²SCAN": 0.15, "HSE06": 0.13, "PBEsol": 0.18}, "initial-state_part_in_r²SCAN_eV": -0.22, "final-state_part_in_r²SCAN_eV": 0.37}], "in_r²SCAN": {"bader_charge_without_and_with_the_hole_e": [-2.3, -1.7], "correction_for_the_hole's_images_already_included_eV": 1.89}}, {"line": "N 1s", "atom": "N6", "which_is": "N bonded to 3 Si", "atoms_like_it_with_itself": 12, "bond_lengths_ang": {"Si": [1.73, 1.73, 1.74]}, "height_over_the_clean_face's_outermost_heavy_atom_ang": -2.8, "binding_energy_eV": {"r²SCAN": 403.04, "HSE06": 403.1, "PBEsol": 403.13}, "why_no_shift": "In this thin slab it's one of the atoms that set the substrate's own line.", "in_r²SCAN": {"bader_charge_without_and_with_the_hole_e": [-2.32, -1.72], "range_of_the_like_atoms'_initial-state_shifts_from_this_one_eV": [-0.1, 0.0], "correction_for_the_hole's_images_already_included_eV": 1.8}}], "agreement_of_the_functionals": {"shifts_whose_sign_they_agree_on": 3, "shifts_whose_sign_they_disagree_on": 0, "their_mean_span": "0.03 eV, or 8% of the shifts' mean size"}, "structure": {"about": "In Å, with z along the outward normal. The atoms with lines are numbered, and the slab's nearest atoms follow.", "cell_ang": [[13.158, 0.0, 0.0], [-6.579, 11.395, 0.0], [0.0, 0.0, 19.0]], "atoms": ["O1 0.00 0.00 0.00", "Si2 7.56 -3.76 -1.30", "N3 4.40 -2.67 -1.35", "Si4 4.91 -3.53 -2.76", "N5 2.02 -8.91 -1.18", "N6 4.25 -7.92 -2.77", "H -0.72 0.64 -0.07", "H 3.94 -3.29 -0.69", "Si 0.98 0.04 -1.30", "O 6.58 -3.80 0.00", "Si 1.37 -10.49 -1.30", "Si 3.72 -8.69 -1.30", "Si 3.72 -1.09 -1.30", "Si 0.98 -7.55 -1.30", "N 8.60 -5.11 -1.18", "N 8.59 -2.38 -1.35", "Si 3.74 -8.71 -4.22", "Si 5.24 -6.51 -2.76", "N 4.22 -5.11 -2.66", "N 6.63 -3.69 -2.77", "N 4.44 -2.71 -4.22", "H 5.86 -3.16 -0.06", "H -0.64 -1.98 -0.69", "H 9.35 -2.47 -0.69", "H 5.94 -5.78 -0.69", "N 2.02 -1.32 -1.18", "O 1.89 -11.32 0.00", "O 4.17 -7.82 0.00", "O 0.00 -7.60 0.00", "N -0.34 -10.29 -1.35"]}, "run_times": ["the ground state of a slab in VASP, in PBEsol and then r²SCAN and then HSE06, with its answer to a field (150 atoms): 1,138 s on 16 vCPUs (AMD EPYC).", "a core hole of a slab in VASP, in PBEsol and then r²SCAN and then HSE06, 8 runs (150 atoms): 1,009 to 1,690 s each on 16 vCPUs (AMD EPYC, Intel Xeon)."]}